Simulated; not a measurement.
{"formula": "TiTa3Mn4", "space_group": "P4/mmm", "property": "relaxed structure and formation energy", "method": {"name": "r²SCAN", "program": "our DFT code", "known_error": "On magnetic metals in our tests, it missed measured formation enthalpies by 0.08 eV per atom and volumes by 2% on average. Its competing phases and elements may have used any of our builds. Put on one zero, their energies agreed within 0.13 meV per atom in nine of ten, but about one magnetic run in fifty ended in another state."}, "notes": ["A learned potential took the relaxation's first steps, and DFT finished it. No distortion of lower symmetry was looked for, except any that an order of spins or orbitals brings, so the crystal may be unstable against one.", "The values with spin–orbit coupling rest on a further run, with no atom moved and the spins started along c. All the others leave it out. In our tests on six compounds, our DFT code and VASP differed by 0.01 eV per atom on average in the coupling's effect on the formation energy.", "The hull is built from a list of measured and predicted phases of these elements, in the same method. Most of those were relaxed by a learned potential and then loosely by DFT, which in a few left the potential's cell as it was.", "In our tests the cohesive energies of 22 transition metals missed by 0.4 eV per atom on average, and a compound carries its elements' errors in proportion.", "The states at the Fermi level are averaged over about 0.1 eV.", "A label such as Ta1 counts that element's sites, in the structure's order.", "The formation energy is relative to ω-Ti (lower in r²SCAN than its usual form), bcc Ta and antiferromagnetic δ-Mn (lower in r²SCAN than its usual form).", "Our list of phases has no other structure of this formula, so none was compared."], "caution": "Some of these results are doubtful; see the notes after them.", "values": {"formation_energy_eV_per_atom": -0.12, "energy_above_hull_meV_per_atom": 13, "cohesive_energy_eV_per_atom": 5.3, "band_gap_eV": 0.0, "states_at_fermi_level_per_eV_per_atom": 0.54, "unenhanced_sommerfeld_coefficient_mJ_per_K2_per_mol_of_atoms": 1.27, "density_g_per_cm3": 12.13, "volume_Å3_per_atom": 13.87, "magnetic_order": "ferrimagnetic", "kind_of_order_is_decided_in_this_method": false, "net_moment_μB_per_formula_unit": 0.46, "formation_energy_with_spin_orbit_eV_per_atom": -0.131, "band_gap_with_spin_orbit_eV": 0.0, "states_at_fermi_level_with_spin_orbit_per_eV_per_atom": 0.54, "dimensions_of_bonding": 3, "is_polar": false, "nearest_neighbours_Å": {"Ta–Mn": 2.6, "Ti–Mn": 2.62}, "neighbours": {"Ti": "8 Mn at 2.62 Å, 2 Ta at 2.98 Å and 4 Ti at 3.03 Å", "Ta1": "8 Mn at 2.62 Å and 6 Ta (4 at 3.03 and 2 at 3.07 Å)", "Ta2": "8 Mn (4 at 2.60 and 4 at 2.65 Å), 1 Ti at 2.98 Å and 5 Ta (4 at 3.03 and 1 at 3.07 Å)", "Mn1": "4 Ta at 2.60 Å, 4 Ti at 2.62 Å and 6 Mn (1 at 3.00 and 5 at 3.03 Å)", "Mn2": "8 Ta (4 at 2.62 and 4 at 2.65 Å) and 6 Mn at 3.03 Å"}, "lowest_mixture_of_other_formulas": [{"formula": "TiTa5Mn6", "space_group": "Cmmm", "share_of_atoms": 0.868, "formation_energy_eV_per_atom": -0.135, "structure_is_from": "Alexandria"}, {"formula": "Ti4TaMn5", "space_group": "P4/mmm", "share_of_atoms": 0.132, "formation_energy_eV_per_atom": -0.123, "structure_is_from": "Alexandria"}], "energy_above_that_mixture_meV_per_atom": 13}, "structure": {"cell": {"a": 3.03, "c": 12.092}, "sites": [["Ti", "1a", 0, 0, 0], ["Ta", "1b", 0, 0, 0.5], ["Ta", "2g", 0, 0, 0.2464], ["Mn", "2h", 0.5, 0.5, 0.1241], ["Mn", "2h", 0.5, 0.5, 0.3747]], "relaxed_in": "r²SCAN", "before_relaxation": {"source": "a calculated one from the Alexandria database", "space_group": "P4/mmm", "cell": {"a": 3.045, "c": 12.148}, "sites": [["Ti", "1a", 0, 0, 0], ["Ta", "1b", 0, 0, 0.5], ["Ta", "2g", 0, 0, 0.246], ["Mn", "2h", 0.5, 0.5, 0.1233], ["Mn", "2h", 0.5, 0.5, 0.3744]]}}, "notes_on_the_results": {"notes": ["The relaxed crystal is itself among the listed phases, one from Alexandria.", "The magnetic order is undecided, since the lowest states are too close to rank with confidence. DFT often gives a metal weak moments that the real one lacks, so this one's may not be real."]}, "run_times": {"relaxation_and_ground_state": ["The learned potential PET-OMat, first guess at the structure, which DFT may not use (8 atoms): 12 s on 4 vCPUs (AMD EPYC).", "Our DFT code, r²SCAN single point, 16 runs: from 7 s (8 atoms, 256 k-points, light settings) to 34 s (8 atoms, 768 k-points, spin-polarised) on 4 vCPUs (AMD EPYC), summing to 4.8 min.", "Our DFT code, r²SCAN single point (16 atoms, 392 k-points, spin-polarised): 29 s on 16 vCPUs (AMD EPYC).", "Our DFT code, r²SCAN relaxation, 5 runs: from 7 s (8 atoms, 768 k-points, 3 steps) to 41 s (16 atoms, 392 k-points, spin-polarised, 4 steps) on 16 vCPUs (AMD EPYC), summing to 86 s.", "Our DFT code, r²SCAN relaxation (8 atoms, 324 k-points, 5 steps): 13 s on 4 vCPUs (AMD EPYC).", "Our DFT code, r²SCAN single point, 7 runs (spin-polarised, light settings): from 31 s (8 atoms, 256 k-points) to 7.0 min (16 atoms, 128 k-points) on 4 vCPUs (AMD EPYC), summing to 16 min.", "Our DFT code, r²SCAN single point, 2 runs (16 atoms, 128 k-points, spin-polarised, light settings): 38 to 92 s each on 16 vCPUs (AMD EPYC).", "Our DFT code, r²SCAN relaxation, 2 runs (8 atoms, 288 k-points, spin-polarised): 4.9 min (10 steps) and 5.3 min (8 steps) on 16 vCPUs (AMD EPYC).", "Our DFT code, r²SCAN single point with band energies (8 atoms, 784 k-points, bands at 196 k-points, spin-polarised): 15 s on 16 vCPUs (AMD EPYC).", "Our DFT code, r²SCAN single point with density of states (8 atoms, 200 k-points, 1,600-point k-mesh for the density of states, spin-polarised): 11 s on 16 vCPUs (AMD EPYC).", "Our DFT code, r²SCAN+SOC single point with density of states (8 atoms, 200 k-points, 1,600-point k-mesh for the density of states): 32 s on 16 vCPUs (AMD EPYC).", "Together these used 5.5 vCPU-hours."]}}